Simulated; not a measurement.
{"formula": "Ba2PN3", "space_group": "P-1", "property": "band gap under pressure", "method": {"name": "r²SCAN, from cells of slightly less and more volume with the shape and atoms relaxed, at 0 K", "program": "dft", "known_error": "In our tests of r²SCAN on nine mostly stiff crystals without moments, the gap's dE/d ln V was on average 1.0 eV from the measured one and its dE/dP 7 meV per GPa, though a soft crystal's error per GPa can be many times that."}, "notes": ["The remaining notes are on the crystal's structure and ground state.", "The gap in r²SCAN is typically 20 to 30% too narrow, by our tests."], "caution": "Some of these results are doubtful; see the notes after them.", "structure": {"cell": {"a": 5.942, "b": 6.208, "c": 6.973, "alpha": 72.72, "beta": 66.41, "gamma": 62.31}, "sites": [["Ba", "2i", 0.0752, 0.1921, 0.1602], ["Ba", "2i", 0.3289, 0.5605, 0.3028], ["P", "2i", 0.3744, 0.0552, 0.6797], ["N", "2i", 0.1817, 0.3365, 0.7266], ["N", "2i", 0.3166, 0.9616, 0.4979], ["N", "2i", 0.3914, 0.8489, 0.887]], "relaxed_in": "r²SCAN", "starting_structure": "a guess, made by putting other elements into another crystal's structure, and relaxing or resizing it with learned potentials"}, "values": {"gap_slope_with_pressure_meV_per_GPa": 7.3, "gap_slope_with_log_volume_eV": -0.58, "least_direct_gap_slope_with_log_volume_eV": -0.24, "hydrostatic_bulk_modulus_GPa": 79.4}, "ground_state": {"method": "r²SCAN", "program": "dft", "energy_above_hull_meV_per_atom": 0, "band_gap_eV": 2.23, "magnetic_order": "none"}, "notes_on_the_results": {"notes": ["With 2% less and more volume (steps of 0.02 in ln V), and the shape and atoms relaxed, the pressure changes by +1.68 and −1.49 GPa, which is a bulk modulus of 79.4 GPa. Each 1% of volume changes a by 0.47%, b by 0.35% and c by 0.30%, and the angles too.", "The r²SCAN gap changes by +13 meV when squeezed and by −11 meV when stretched, so dE/d ln V is −0.58 eV and dE/dP is 7.3 meV per GPa.", "The least direct gap changes by +6 meV when squeezed and by −3 meV when stretched, so its dE/d ln V is −0.24 eV and its dE/dP is 3.0 meV per GPa. The two sides differ, so that slope is rough.", "A slope of under 1 eV in the volume is within the method's error, so even its sign is unsure."]}, "run_times": {"this_property": ["r²SCAN relaxation in a fixed cell, 9 runs (12 atoms, 210 k-points): from 11 s (1 step) to 28 s (6 steps) on 16 vCPUs (AMD EPYC), summing to 3.0 min.", "r²SCAN single point with band energies, 3 runs (12 atoms, 48 k-points, bands at 96 k-points): 7 to 8 s each on 16 vCPUs (AMD EPYC), summing to 23 s.", "Together these used 55 vCPU-minutes."]}}